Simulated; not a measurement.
{"formula": "Y3N2", "space_group": "R-3m", "property": "magnetic ground state among collinear orders", "method": {"name": "r²SCAN+rVV10", "program": "dft", "known_error": "On metals with no moment on V to Ni or in an f shell in our tests, it told rightly whether a magnet has a net moment or is an antiferromagnet in 4 of 7, gave moments to 7 of 18 that have no magnetic order, and made weak magnets' moments several times too large. Its competing phases and elements may have used one too. Put on one zero, their energies agreed within 0.13 meV per atom in nine of ten, but about one magnetic run in fifty ended in another state."}, "notes": ["The moments are spins alone, and a site's is that within a sphere whose radius is about 0.4 of its atom's shortest bond.", "A label such as Y2 counts that element's sites, in the structure's order.", "The polarisation is averaged over about 0.1 eV.", "r²SCAN+rVV10 can give a metal moments that are too large, or that the real one lacks, and can choose the wrong order."], "caution": "Some of these results are doubtful; see the notes after them.", "values": {"magnetic_order": "ferrimagnetic", "kind_of_order_is_decided_in_this_method": false, "net_moment_μB_per_formula_unit": 0.17, "magnetisation_T": 0.022, "site_moments_μB": {"Y2": [0.1, -0.07]}, "spin_polarisation_at_fermi_level_percent": 8, "list_of_orders": [{"order": "weak moments", "energy_meV_per_magnetic_atom": -34}, {"order": "parallel spins", "energy_meV_per_magnetic_atom": 0}, {"order": "no moments", "energy_meV_per_magnetic_atom": 50}]}, "structure": {"cell": {"a": 3.484, "c": 26.173}, "sites": [["Y", "3a", 0, 0, 0], ["Y", "6c", 0, 0, 0.2294], ["N", "6c", 0, 0, 0.3887]], "relaxed_in": "r²SCAN+rVV10", "starting_structure": "a calculated one from the Alexandria database"}, "ground_state": {"method": "r²SCAN+rVV10", "program": "dft", "energy_above_hull_meV_per_atom": 32}, "notes_on_the_results": {"notes": ["By their coarse meshes of k-points, the list's energies can be several meV off.", "The magnetic order is undecided, since the lowest states are too close to rank with confidence. The values are for one of them. Spins are parallel out to 3.48 Å, and opposed in all of the Y2–Y2 pairs at 3.85 Å and in all at 5.19 Å.", "This is the lowest state found from seven collinear starts. The list's distances and energies, per magnetic atom, are from rougher runs with fewer k-points, on the structure relaxed from parallel spins. With the two compared states relaxed and with the full k-points, the best other state whose large spins aren't parallel lies 2.3 meV per magnetic atom higher. The atoms that count as magnetic here are 2/3 of the Y.", "The list's differences are far larger than the final runs', so its states probably have other fillings of the orbitals, and those differences aren't couplings of the spins."]}}